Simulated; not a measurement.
{"material": "amorphous SiO₂/largely crystalline HfO₂ with an oxide layer of 75% Ge and 25% Po", "family": "dipole layers between amorphous silica and largely crystalline hafnia", "design": {"dopant": "Po", "codopant": "Ge", "share": 75}, "added_cations_1e14_per_cm2": {"Ge": 5.44, "Po": 1.81}, "method": "Learned potentials made this structure. NEP89 quenched the two films, and PET-MAD relaxed them, and then, with every mass set to 25 u, melted the middle of the stack at 5000 K, held it at 3200 K for 4.5 ps, cooled it to 1400 K in 9 ps and then to 100 K, and relaxed it. r²SCAN at 500 eV (PAW, Γ point, dipole correction) then relaxed it for up to 12 steps, towards 0.12 eV/Å. Atoms tagged 0 stayed where the potentials put them, and those tagged 2 moved as one body. The undoped stacks' and crystalline oxides' values were calculated beforehand in the DFT code, with the same PAW files. A threshold shift is the vacuum step of a blank, which is the same stack with a layer of HfO₂, less this stack's.", "check_against_measurements": "This method missed its check: for six elements, differences between mean shifts were 0.32 V off, where 0.25 was allowed and predicting no change gives 0.44. That supports a large change's direction, and not its size. The other quantities are unchecked. No measured shift was compared for Ge. No measured shift was compared for Po.", "limits": "There is no silicon channel, gate metal or fixed charge, and the layer was put at the interface by hand. The potentials have no explicit long-range electrostatics. PET-MAD's energies favour large dipoles more than r²SCAN's do, so it probably exaggerates differences between layers. The slab's free faces can set its gap. The melt's height is fixed by an assumed volume for each oxide, which the added thickness mostly repeats.", "note": "This is one small glass. Its step scatters from glass to glass by 0.6 to 1.2 V, depending on the layer, so only the mean of many is a prediction. A state's shares are as the DFT code divides it among the atoms, and another division would give other shares.", "zero_of_the_shifts": "The blank only adds HfO₂ to HfO₂, which should shift nothing, yet its vacuum step lies 0.26 ± 0.05 V from that of the stack with no layer, for an unknown cause. So the zero of these shifts is unsure by about that much, and those from the blank were mostly more negative than the measured ones.", "threshold_shift_of_all_cells_V": {"mean": -0.609, "standard_error": 0.074, "cells": 126, "mean_from_the_stack_with_no_layer": -0.348}, "r2SCAN": {"vacuum_step_hafnia_less_silica_eV": -0.994, "slab_gap_eV": 2.809, "highest_filled_state_shares": {"Si": 0.0, "O": 0.94, "Hf": 0.06, "Po": 0.0, "Ge": 0.0}, "lowest_empty_state_shares": {"Si": 0.02, "O": 0.49, "Hf": 0.0, "Po": 0.47, "Ge": 0.01}, "threshold_shift_V": -1.088, "largest_force_left_eV_per_angstrom": 0.114, "dopants": {"Ge": {"effective_coordination_number": 4.13, "oxygen_bond_angstrom": 1.772, "share_of_its_oxygens_on_Si": 0.33, "share_of_its_oxygens_on_Hf": 0.38}, "Po": {"effective_coordination_number": 3.78, "oxygen_bond_angstrom": 2.078, "share_of_its_oxygens_on_Si": 0.5, "share_of_its_oxygens_on_Hf": 0.25}}, "Si_O_Si_bridges": 41, "oxygens_on_one_Si": 14, "O_O_bonds": 0}, "structure_from_the_learned_potentials": {"cell_angstrom": [10.5, 10.5, 29.0], "elements": "Si Si Si O O Si O Si O O O O O Si O Si O Si O O O Si O O Si O O O O O Si Si Si O Si Si O Si O O O O Si O Si O O O O O Si Si O O O Si Si O O O Si O O Si O O O O O O O O Hf O O O Hf O O O O O O O O O O O Hf Hf O O O O Hf O Hf Hf Hf Hf Hf O O O O Hf O Hf O Hf Hf O O O O Hf O O Hf O Hf Hf Hf O O Hf Hf O Hf Hf O O O O Hf O O O O O O O O O O Po Ge O O O O Ge O O O O Ge Ge O Po O O O O O Ge O Ge", "tags": "100000100111101010100010000011111100110000011010001111111110111101101000122212212212222111111221112121211212122211211122211221112212212111221221111111111111111111111111", "positions_angstrom": [[5.328, 5.878, 13.264], [4.351, 6.326, 8.717], [2.448, 8.462, 7.868], [2.838, 4.144, 6.028], [7.627, 9.33, 5.17], [5.653, 1.527, 7.617], [5.298, 0.562, 8.842], [7.677, 0.293, 5.865], [6.146, 0.677, 6.298], [0.799, 4.998, 12.971], [10.222, 2.746, 18.284], [3.78, 5.974, 10.159], [6.024, 9.307, 15.536], [7.079, 5.138, 5.97], [4.954, 9.408, 13.118], [1.261, 4.443, 6.278], [0.909, 6.213, 10.028], [0.442, 7.311, 6.219], [3.918, 9.737, 10.76], [1.574, 8.473, 6.484], [0.241, 3.421, 5.477], [9.214, 2.897, 5.793], [7.495, 4.034, 10.94], [8.537, 1.519, 5.134], [8.112, 7.9, 5.8], [5.745, 7.101, 8.559], [7.882, 7.853, 7.421], [10.353, 6.924, 7.669], [9.481, 4.789, 9.418], [9.145, 1.349, 9.67], [1.294, 7.678, 10.587], [10.025, 1.369, 11.036], [8.472, 5.264, 10.593], [2.525, 7.512, 11.653], [7.291, 6.694, 8.41], [4.309, 4.074, 6.706], [8.719, 3.226, 14.19], [1.302, 6.39, 16.84], [3.362, 9.729, 8.216], [4.557, 2.524, 7.019], [8.149, 4.062, 5.409], [8.451, 0.153, 7.282], [8.473, 1.536, 8.151], [0.908, 0.475, 11.008], [3.865, 0.171, 9.439], [7.405, 5.312, 7.562], [1.531, 8.515, 9.24], [3.285, 7.091, 7.782], [7.002, 2.208, 8.221], [9.685, 7.836, 5.366], [3.798, 10.191, 12.32], [6.443, 3.396, 12.014], [7.814, 6.581, 9.902], [3.733, 5.517, 12.966], [6.919, 2.016, 12.702], [1.024, 3.394, 12.701], [3.65, 2.399, 11.315], [9.45, 0.46, 12.355], [2.398, 3.266, 11.841], [4.376, 4.826, 8.141], [3.776, 6.505, 11.649], [5.343, 6.924, 11.972], [5.026, 3.264, 11.207], [0.182, 5.61, 8.7], [0.984, 4.418, 7.897], [3.266, 1.627, 9.912], [7.664, 3.023, 18.176], [9.368, 2.627, 7.391], [10.35, 2.839, 11.666], [7.318, 6.586, 5.236], [1.026, 5.926, 5.64], [5.529, 4.662, 5.781], [0.974, 9.977, 19.773], [3.761, 6.401, 22.044], [6.248, 1.155, 23.803], [3.761, 9.901, 22.045], [6.278, 2.929, 19.733], [6.29, 6.402, 21.846], [1.043, 6.397, 21.867], [2.28, 4.52, 19.653], [6.247, 4.652, 23.8], [3.448, 1.147, 23.864], [0.175, 6.403, 18.097], [8.688, 8.149, 23.866], [1.002, 4.648, 23.823], [6.248, 8.158, 23.796], [9.017, 2.894, 22.051], [6.253, 4.574, 13.163], [6.275, 10.069, 19.71], [3.927, 8.131, 18.455], [7.369, 9.838, 17.899], [10.008, 10.005, 18.348], [5.002, 7.988, 20.142], [6.29, 9.908, 21.842], [2.3, 6.398, 23.446], [5.566, 6.808, 14.566], [1.398, 6.251, 19.787], [9.043, 8.144, 18.582], [10.135, 1.146, 22.346], [9.006, 4.516, 18.677], [7.541, 9.899, 23.431], [10.356, 8.088, 20.198], [1.044, 9.899, 21.865], [5.14, 1.186, 20.293], [10.356, 4.743, 20.192], [2.299, 2.897, 23.446], [0.293, 9.51, 14.208], [10.132, 4.646, 22.349], [5.185, 4.737, 20.105], [7.54, 6.399, 23.433], [2.299, 9.898, 23.447], [9.017, 9.897, 22.049], [7.541, 8.273, 19.913], [2.305, 8.313, 19.643], [6.292, 2.897, 21.843], [0.539, 3.09, 16.095], [2.658, 6.642, 17.722], [1.232, 5.036, 16.008], [7.54, 2.895, 23.432], [3.448, 8.148, 23.863], [4.879, 4.651, 22.327], [1.296, 2.75, 19.586], [6.534, 6.327, 19.777], [1.045, 2.892, 21.864], [3.763, 2.9, 22.047], [8.669, 1.192, 17.853], [3.388, 1.118, 17.389], [3.284, 8.27, 15.171], [4.878, 8.152, 22.325], [4.88, 1.151, 22.326], [6.372, 4.125, 15.857], [1.004, 8.15, 23.823], [8.686, 4.645, 23.864], [0.01, 1.188, 20.33], [10.133, 8.149, 22.348], [7.627, 4.55, 20.151], [7.6, 1.068, 19.673], [2.04, 2.62, 17.329], [1.004, 1.15, 23.823], [8.69, 1.145, 23.865], [9.716, 1.435, 16.013], [9.018, 6.398, 22.054], [3.447, 4.65, 23.861], [2.145, 10.273, 16.499], [4.567, 9.986, 18.218], [8.267, 1.248, 14.247], [5.788, 2.539, 16.417], [7.196, 1.47, 16.18], [5.756, 7.396, 17.705], [8.502, 8.01, 16.559], [8.083, 6.278, 18.449], [8.029, 4.398, 15.336], [0.89, 7.658, 15.899], [9.279, 4.324, 16.546], [8.36, 5.925, 14.544], [9.023, 5.943, 11.937], [4.891, 8.445, 14.545], [1.698, 9.127, 15.267], [4.414, 1.726, 15.728], [10.057, 6.485, 13.544], [4.01, 1.272, 12.42], [5.076, 2.483, 18.042], [0.202, 8.368, 11.614], [2.361, 9.856, 12.999], [2.333, 0.96, 19.272], [0.619, 9.927, 12.47], [1.036, 2.69, 14.156], [6.869, 8.478, 16.801]]}, "structure_after_r2SCAN": {"cell_angstrom": [10.5, 10.5, 29.0], "elements": "Si Si Si O O Si O Si O O O O O Si O Si O Si O O O Si O O Si O O O O O Si Si Si O Si Si O Si O O O O Si O Si O O O O O Si Si O O O Si Si O O O Si O O Si O O O O O O O O Hf O O O Hf O O O O O O O O O O O Hf Hf O O O O Hf O Hf Hf Hf Hf Hf O O O O Hf O Hf O Hf Hf O O O O Hf O O Hf O Hf Hf Hf O O Hf Hf O Hf Hf O O O O Hf O O O O O O O O O O Po Ge O O O O Ge O O O O Ge Ge O Po O O O O O Ge O Ge", "tags": "100000100111101010100010000011111100110000011010001111111110111101101000122212212212222111111221112121211212122211211122211221112212212111221221111111111111111111111111", "positions_angstrom": [[5.261, 5.86, 13.235], [4.351, 6.326, 8.717], [2.448, 8.462, 7.868], [2.838, 4.144, 6.028], [7.627, 9.33, 5.17], [5.653, 1.527, 7.617], [5.279, 0.585, 8.858], [7.677, 0.293, 5.865], [6.146, 0.677, 6.298], [0.756, 4.968, 12.994], [10.03, 2.689, 18.194], [3.735, 5.994, 10.142], [5.741, 9.288, 15.543], [7.079, 5.138, 5.97], [4.813, 9.386, 13.102], [1.261, 4.443, 6.278], [0.872, 6.197, 10.029], [0.442, 7.311, 6.219], [3.84, 9.755, 10.75], [1.574, 8.473, 6.484], [0.241, 3.421, 5.477], [9.214, 2.897, 5.793], [7.407, 4.015, 10.851], [8.537, 1.519, 5.134], [8.112, 7.9, 5.8], [5.745, 7.101, 8.559], [7.882, 7.853, 7.421], [10.353, 6.924, 7.669], [9.455, 4.766, 9.384], [9.098, 1.343, 9.664], [1.244, 7.671, 10.568], [9.98, 1.377, 11.018], [8.43, 5.224, 10.552], [2.457, 7.51, 11.662], [7.291, 6.694, 8.41], [4.309, 4.074, 6.706], [8.627, 3.188, 14.134], [1.09, 6.34, 16.769], [3.362, 9.729, 8.216], [4.557, 2.524, 7.019], [8.149, 4.062, 5.409], [8.451, 0.153, 7.282], [8.473, 1.536, 8.151], [0.85, 0.481, 10.966], [3.836, 0.186, 9.431], [7.405, 5.312, 7.562], [1.524, 8.5, 9.228], [3.285, 7.091, 7.782], [7.002, 2.208, 8.221], [9.685, 7.836, 5.366], [3.684, 10.205, 12.307], [6.367, 3.392, 11.944], [7.834, 6.593, 9.895], [3.678, 5.478, 12.919], [6.819, 2.018, 12.648], [0.95, 3.372, 12.682], [3.57, 2.403, 11.288], [9.398, 0.476, 12.331], [2.316, 3.259, 11.81], [4.376, 4.826, 8.141], [3.71, 6.505, 11.636], [5.272, 6.934, 11.966], [4.934, 3.281, 11.167], [0.163, 5.598, 8.693], [0.984, 4.418, 7.897], [3.205, 1.633, 9.878], [7.459, 2.944, 18.109], [9.368, 2.627, 7.391], [10.272, 2.856, 11.631], [7.318, 6.586, 5.236], [1.026, 5.926, 5.64], [5.529, 4.662, 5.781], [0.753, 9.92, 19.697], [3.528, 6.346, 21.96], [6.015, 1.099, 23.719], [3.528, 9.845, 21.962], [6.054, 2.874, 19.65], [6.058, 6.346, 21.763], [0.81, 6.342, 21.784], [2.064, 4.466, 19.579], [6.014, 4.597, 23.717], [3.216, 1.092, 23.78], [-0.031, 6.344, 18.018], [8.455, 8.094, 23.783], [0.77, 4.592, 23.74], [6.015, 8.102, 23.713], [8.785, 2.839, 21.968], [6.216, 4.583, 13.093], [6.044, 10.016, 19.636], [3.705, 8.073, 18.384], [7.135, 9.8, 17.824], [9.793, 9.938, 18.262], [4.772, 7.932, 20.062], [6.057, 9.853, 21.759], [2.067, 6.343, 23.363], [5.45, 6.78, 14.549], [1.179, 6.19, 19.721], [8.825, 8.071, 18.512], [9.902, 1.09, 22.263], [8.78, 4.448, 18.606], [7.308, 9.844, 23.347], [10.132, 8.035, 20.112], [0.812, 9.844, 21.782], [4.916, 1.138, 20.196], [10.139, 4.682, 20.109], [2.067, 2.841, 23.363], [0.146, 9.402, 14.112], [9.9, 4.59, 22.265], [4.961, 4.681, 20.01], [7.308, 6.343, 23.35], [2.067, 9.843, 23.364], [8.784, 9.842, 21.966], [7.32, 8.216, 19.825], [2.077, 8.261, 19.546], [6.06, 2.842, 21.76], [0.342, 3.038, 16.03], [2.454, 6.567, 17.634], [0.969, 5.013, 15.889], [7.308, 2.84, 23.349], [3.215, 8.093, 23.779], [4.646, 4.595, 22.244], [1.075, 2.696, 19.534], [6.308, 6.262, 19.698], [0.812, 2.837, 21.781], [3.53, 2.844, 21.964], [8.478, 1.124, 17.821], [3.197, 1.07, 17.31], [3.059, 8.108, 15.002], [4.645, 8.097, 22.241], [4.647, 1.095, 22.243], [6.199, 4.059, 15.737], [0.771, 8.094, 23.74], [8.454, 4.59, 23.781], [-0.226, 1.134, 20.23], [9.901, 8.093, 22.265], [7.405, 4.489, 20.073], [7.388, 1.006, 19.602], [1.853, 2.572, 17.229], [0.771, 1.095, 23.74], [8.457, 1.09, 23.782], [9.532, 1.367, 15.928], [8.785, 6.342, 21.971], [3.214, 4.594, 23.778], [2.018, 10.198, 16.387], [4.338, 9.925, 18.155], [8.139, 1.224, 14.204], [5.595, 2.477, 16.302], [7.016, 1.427, 16.061], [5.534, 7.335, 17.639], [8.271, 7.963, 16.474], [7.871, 6.216, 18.378], [7.862, 4.353, 15.244], [0.687, 7.627, 15.852], [9.062, 4.249, 16.497], [8.273, 5.887, 14.506], [8.978, 5.817, 11.934], [4.695, 8.386, 14.5], [1.539, 9.049, 15.178], [4.216, 1.663, 15.628], [9.97, 6.395, 13.531], [3.93, 1.283, 12.396], [4.893, 2.427, 17.93], [0.123, 8.364, 11.544], [2.24, 9.896, 12.982], [2.098, 0.907, 19.176], [0.515, 9.914, 12.41], [0.916, 2.618, 14.109], [6.643, 8.428, 16.747]]}, "run_times": ["melt and quench of 2 cells with the learned potential PET-MAD, 64 runs (168 atoms): 3,401 to 5,595 s each on 4 vCPUs (AMD EPYC, Intel Xeon).", "r²SCAN relaxation, 128 runs (168 atoms): 415 to 2,333 s each on 16 vCPUs (AMD EPYC, Intel Xeon).", "HSE06 single point, 4 runs (168 atoms): 967 to 1,011 s each on 16 vCPUs (AMD EPYC)."]}